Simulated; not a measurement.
{"what": "the O 1s and W 4f XPS lines at a defect", "defect": "a vacancy of Se", "passivant": "2 H", "place": "1.6 Å into the monolayer WSe₂ from interface 1, monolayer WSe₂ under amorphous HfO₂", "stack": "amorphous HfO₂ on monolayer WSe₂", "series": ["XPS lines: the passivants of one Se vacancy (at Se7, a vacancy of Se) in a stack of amorphous HfO₂ on monolayer WSe₂, by the passivant"], "model": "The clean cell has 210 atoms and is 13.2 × 11.4 Å in the plane. It repeats 6 Å of monolayer WSe₂ and 14 Å of amorphous HfO₂, with no vacuum. The periodic stack alternates unstrained monolayer WSe₂ with amorphous HfO₂, whose outermost O atoms are 12 Å apart, across van der Waals gaps. Two Se atoms have weak bonds, of 3.2 and 3.3 Å, to exposed Hf. The oxide's faces have 2.7 hydroxyl groups per nm². The oxide was melted and quenched alone, between flat walls, on the learned potential NEP89, and then annealed on the learned potential PET-MAD, while a restraint kept the film from polarising along the normal. This one was chosen from 8 that r²SCAN+rVV10 relaxed, by their energies, gaps, built-in fields and odd coordinations. r²SCAN+rVV10 aged it by keeping whichever of 126 local disturbances lowered it, and relaxed its atoms and its period. It is one model of many possible local structures.", "method": "XPS binding energies by ΔSCF in VASP 6.6.1, with plane waves to 420 eV and PAW potentials, in the screened hybrid HSE06, the meta-GGA r²SCAN and the GGA PBEsol, each self-consistent. A binding energy is the total energy with one core electron taken from one atom, less the ground state's, with the atoms held. The valence electrons relax about the hole. The hole is spherical and has no spin, and the other core electrons are frozen, so there are no multiplets, spin–orbit splittings, satellites or widths. The structures were relaxed beforehand in our DFT code's HSE06 with D3(BJ). The runs have the one k-point (¼, ¼, ¼). The electron leaves the cell, and the hole's periodic images are removed by this study's own solution of Komsa and Pasquarello's model, with the layers' calculated optical permittivities. That leaves a lone hole at its nearest interface, with the thick layer on each side going on for ever, and with any layer of under 8.5 Å between them as it is. No layer has free carriers. That model has 0.9 Å of vacuum on each side of the monolayer, which best fitted the calculated potential about holes in such stacks. The defect has the lowest form that a search found near its site, from starts that were built by rule or proposed by learned potentials. It's named as it was built, and its bonds show what it became. Only a few of the added and near atoms have a hole. Most near ones were picked for a bond to an added atom or for the largest change of their potential in our DFT code, so they aren't typical. Each charge has the spin that a search for lower electronic states found in our DFT code, and keeps it with the hole. Of the charges that stayed at the defect, those given are up to three that HSE06 has lowest as the Fermi level crosses the gap of monolayer WSe₂, with the one at its top, and the neutral one of a bare O vacancy. None under −4 was tried, and those over +4 only for some impurities and added protons. The defect's own images are removed by that model too, with static permittivities, and its cell is lined up with the clean stack at the far atoms. The PAW files are H, Hf_sv_GW, O, Se_GW and W_sv_GW. VASP's warning from BRMIX comes once, as a charged cell's run starts from neutral atoms' densities, and is harmless there. Where mixing didn't settle, a run went on by direct minimisation, and any error from FEXCP is that first try's.", "known_errors": "Against measurements, this study's HSE06 values (r²SCAN's at metals) were off on average by 0.32 eV (28.4%) in 55 shifts of atoms at interfaces or defects (with the right sign in 50 of the 51 of 0.3 eV or more), 0.33 eV (12.1%) in 16 shifts between layers (with the right sign in 16 of the 16 of 0.3 eV or more) and 0.42 eV (42% of a typical shift of 1 eV) in 38 lines counted from another element's or from a metal's Fermi level. Our marks are 25% with nine right signs in ten for each of the first two groups, and 0.5 eV for the third. By those, the first misses. Without GeO₂'s values, whose miss led us to change Ge's PAW file, the first group was 0.29 eV (26.6%) off, and the first misses. 49 more measured values have no calculated one. A measured peak's assignment to a bonding is itself often inferred, and some were measured on another shell, as Ga's and Ge's 3d. Of the shifts in the first two groups, O's 12 were 0.50 eV (32.1%) off; W's 3 were 0.08 eV (22%) off, too small. As a test of the frozen core, HSE06's shifts between gas molecules were set against all-electron ΔSCF in PySCF: O 1s was, on average over 15 shifts, 0.02 eV (1%) off; W 4f was, in one shift, 0.20 eV (5%) too large. In r²SCAN, a cell of twice the area moved six shifts in three clean stacks by up to 0.04 eV (4% of a shift of 1 eV), and a 4 × 4 mesh of k-points by up to 0.01. A shift between two layers includes this model's interface dipole. Its error can only be judged from the band offsets, which have the functional's own error too. Over this study's defects the size checks average 0.02, 0.03 and 0.07 eV at charges 0, ±1 and ±2 (about 9, 3 and 6% of the initial-state changes), though far-reaching forms have none. At ±3 and ±4, where few have one, the correction for the defect's images averages 0.4 eV (25%). No higher charge has one, so those are the least sure. ", "notes": ["An unpaired electron splits the lines of the atoms that it lies on, and the values are of the mean."], "conventions": "A shift is positive where the binding energy is higher, and counts from a layer's mean line in the clean stack: O 1s from that of the amorphous HfO₂ and W 4f from that of the monolayer WSe₂. A mean line is that of the layer's regular inner atoms, with their mean initial state and the mean screening of up to three of them. A shift's initial-state part is that of the core's Kohn–Sham level in the ground state, and its final-state part is the rest, which comes from how the hole is screened. Each binding energy is calculated as a difference from the same line in a gas, and put on an absolute scale by the measured O 1s at 539.9 eV in H₂O (as given in Huang, J. Chem. Theory Comput., 20, 7990, 2024) and W 4f₇/₂ at 37.92 eV in W(CO)₆ (as given in Chen, Lawrence Berkeley Laboratory preprint LBL-11443, 1980). A shift uses no measured value. The valence edge of monolayer WSe₂ is the lone sheet's, at the layer's middle in the clean stack, in each functional's own bands, and a crystal's includes spin–orbit coupling. Its distance from this cell's last filled level is our DFT code's, with r²SCAN's for PBEsol. A measurement from the Fermi level is higher by that level's height over the edge. An IAO charge is an atom's charge in our DFT code's intrinsic atomic orbitals, in HSE06, without the hole. Atoms keep their numbers in the clean stack. A depth counts from the plane that divides two layers, which an interface's own atoms can lie on either side of. Interface 1 is monolayer WSe₂ under amorphous HfO₂. Interface 2 is monolayer WSe₂ over amorphous HfO₂. Added atoms follow the last. A change is an atom's binding energy with the defect, less its own in the clean stack. Places in Å count from the defect's centre, with z across the layers. In the model of the images the defect is three Gaussian charges of either sign, at that centre and 4 Å above and below it, which add up to its own and are fitted to the far atoms' levels.", "mean_lines_of_the_clean_stack": [{"line": "W 4f", "layer": "monolayer WSe₂", "inner_atoms": 16, "of_which_a_hole_counts_in_the_mean": 1, "shift_eV": "the zero", "W 4f₇/₂ binding energy from the valence edge of monolayer WSe₂, eV": {"HSE06": 31.66, "r²SCAN": 31.52, "PBEsol": 31.54}, "standard_deviation_of_their_initial_state_shifts_in_PBEsol_eV": 0.06, "slope_of_the_layer's_initial_state_shifts_along_z_in_PBEsol_eV_per_nm": 0.05, "part of the line that is screening by the other layers, in the continuum model, eV": 0.11}, {"line": "O 1s", "layer": "amorphous HfO₂", "inner_atoms": 68, "of_which_a_hole_counts_in_the_mean": 3, "shift_eV": "the zero", "O 1s binding energy from the valence edge of monolayer WSe₂, eV": {"HSE06": 529.74, "r²SCAN": 529.91, "PBEsol": 530.18}, "standard_deviation_of_their_initial_state_shifts_in_PBEsol_eV": 0.26, "slope_of_the_layer's_initial_state_shifts_along_z_in_PBEsol_eV_per_nm": -0.06, "part of the line that is screening by the other layers, in the continuum model, eV": 0.0}], "the_same_atoms_in_the_clean_stack": [{"atom": "O150", "place": "0.8 Å into the amorphous HfO₂ from interface 1", "bonds_angstrom": {"Hf94": 1.964, "Hf63": 1.992}, "bond_angles_degrees": [108], "iao_charge": -0.77, "O 1s shift, eV": {"HSE06": -0.79, "r²SCAN": -0.76, "PBEsol": -0.72}, "parts_of_PBEsol's_shift_eV": {"initial_state": -0.47, "final_state": -0.25}}, {"atom": "W20", "place": "3.2 Å into the monolayer WSe₂ from interface 1", "bonds_angstrom": {"Se11": 2.509, "Se8": 2.511, "Se21": 2.512, "Se7": 2.522, "Se10": 2.527, "Se22": 2.531}, "iao_charge": 0.31, "W 4f shift, eV": {"HSE06": 0.06, "r²SCAN": 0.05, "PBEsol": 0.05}, "parts_of_PBEsol's_shift_eV": {"initial_state": 0.06, "final_state": -0.01}}, {"atom": "W17", "place": "3.2 Å into the monolayer WSe₂ from interface 2", "bonds_angstrom": {"Se40": 2.516, "Se18": 2.517, "Se8": 2.521, "Se39": 2.522, "Se19": 2.523, "Se7": 2.534}, "iao_charge": 0.31, "W 4f shift, eV": {"HSE06": 0.09, "r²SCAN": 0.09, "PBEsol": 0.08}, "parts_of_PBEsol's_shift_eV": {"initial_state": 0.09, "final_state": -0.01}}], "with_the_defect": [{"charge": "+2", "net_spin_moment_mu_B": 0, "Fermi levels at which our DFT code's HSE06 has it lowest of the charges that stayed at the defect, in eV over the valence edge of monolayer WSe₂ where that layer comes nearest, in a gap of 1.75 eV": [0.0, 0.32], "place": "1.3 Å into the monolayer WSe₂ from interface 1", "new_bonds_angstrom": {"W6–H212": 2.08, "W17–H212": 2.05, "W20–H212": 2.03, "O150–H211": 0.97}, "atoms_with_a_hole": [{"atom": "O150", "which": "bonded to the added H", "place": "0.8 Å into the amorphous HfO₂ from interface 1", "bonds_angstrom": {"H211": 0.967, "Hf94": 2.106, "Hf63": 2.16}, "bond_angles_degrees": [105, 117, 124], "iao_charge": -0.78, "O 1s shift, eV": {"HSE06": 1.85, "r²SCAN": 1.83, "PBEsol": 1.69}, "parts_of_PBEsol's_shift_eV": {"initial_state": 1.25, "final_state": 0.44}, "change_eV": {"HSE06": 2.64, "r²SCAN": 2.59, "PBEsol": 2.4}, "parts_of_PBEsol's_change_eV": {"initial_state": 1.72, "final_state": 0.68}}, {"atom": "W20", "which": "bonded to the added H", "place": "3.1 Å into the monolayer WSe₂ from interface 2", "bonds_angstrom": {"H212": 2.027, "Se8": 2.486, "Se11": 2.505, "Se22": 2.515, "Se21": 2.521, "Se10": 2.53}, "iao_charge": 0.36, "W 4f shift, eV": {"HSE06": 0.79, "r²SCAN": 0.75, "PBEsol": 0.68}, "parts_of_PBEsol's_shift_eV": {"initial_state": 0.76, "final_state": -0.08}, "change_eV": {"HSE06": 0.73, "r²SCAN": 0.69, "PBEsol": 0.63}, "parts_of_PBEsol's_change_eV": {"initial_state": 0.7, "final_state": -0.07}}, {"atom": "W17", "which": "bonded to the added H", "place": "3.1 Å into the monolayer WSe₂ from interface 2", "bonds_angstrom": {"H212": 2.054, "Se40": 2.5, "Se8": 2.506, "Se19": 2.515, "Se18": 2.525, "Se39": 2.531}, "iao_charge": 0.37, "W 4f shift, eV": {"HSE06": 0.78, "r²SCAN": 0.74, "PBEsol": 0.68}, "parts_of_PBEsol's_shift_eV": {"initial_state": 0.75, "final_state": -0.07}, "change_eV": {"HSE06": 0.69, "r²SCAN": 0.65, "PBEsol": 0.59}, "parts_of_PBEsol's_change_eV": {"initial_state": 0.66, "final_state": -0.07}}], "near_atoms_angstrom": {"H212": [0.14, -0.95, -1.1], "W20": [0.12, 0.84, -2.06], "H211": [-0.4, 1.84, 1.35], "Se10": [-1.53, 1.81, -0.4], "Se21": [1.76, 1.82, -0.41], "O150": [0.23, 1.84, 2.09], "W6": [-1.48, -1.9, -2.01], "Hf94": [0.91, 0.09, 3.04], "W17": [1.71, -1.88, -2.04], "Se2": [-3.12, -1.01, -0.3], "O128": [-1.06, -0.61, 3.09], "Se18": [3.33, -0.97, -0.34], "Se8": [0.1, -0.98, -3.74], "Se27": [-1.49, -3.78, -0.32], "Se39": [1.73, -3.77, -0.36], "O136": [0.78, 1.38, 4.48], "Hf63": [-0.13, 3.22, 3.71], "O143": [-1.91, 2.25, 4.05], "H206": [-2.33, 4.04, 2.15], "O165": [-1.57, 4.48, 2.54], "H204": [0.69, 5.04, 1.91]}, "PBEsol's initial-state changes of the near atoms' lines, with no hole, eV": {"W20 4f": 0.7, "Se10 3d": 0.69, "Se21 3d": 0.55, "O150 1s": 1.72, "W6 4f": 0.64, "Hf94 4f": 0.67, "W17 4f": 0.66, "Se2 3d": 0.48, "O128 1s": 0.39, "Se18 3d": 0.48, "Se8 3d": 0.47, "Se27 3d": 0.43, "Se39 3d": 0.42, "O136 1s": 0.6, "Hf63 4f": 0.5, "O143 1s": 0.35, "O165 1s": 0.31}}, {"charge": "0", "net_spin_moment_mu_B": 0, "Fermi levels at which our DFT code's HSE06 has it lowest of the charges that stayed at the defect, in eV over the valence edge of monolayer WSe₂ where that layer comes nearest, in a gap of 1.75 eV": [0.61, 1.1], "place": "2.0 Å into the monolayer WSe₂ from interface 1", "new_bonds_angstrom": {"W6–H211": 1.87, "W17–H212": 1.69, "W20–H211": 1.86}, "broken_bonds_angstrom": {"Hf54–O148": 2.89, "Hf65–O178": 3.0}, "atoms_with_a_hole": [{"atom": "O150", "which": "3.9 Å from the defect's centre", "place": "0.8 Å into the amorphous HfO₂ from interface 1", "bonds_angstrom": {"Hf94": 1.957, "Hf63": 1.995}, "bond_angles_degrees": [107], "iao_charge": -0.77, "O 1s shift, eV": {"HSE06": -0.66, "r²SCAN": -0.63, "PBEsol": -0.59}, "parts_of_PBEsol's_shift_eV": {"initial_state": -0.4, "final_state": -0.19}, "change_eV": {"HSE06": 0.13, "r²SCAN": 0.13, "PBEsol": 0.13}, "parts_of_PBEsol's_change_eV": {"initial_state": 0.08, "final_state": 0.05}}, {"atom": "W20", "which": "bonded to the added H", "place": "3.2 Å into the monolayer WSe₂ from interface 2", "bonds_angstrom": {"H211": 1.856, "Se11": 2.468, "Se8": 2.485, "Se10": 2.511, "Se21": 2.529, "Se22": 2.57}, "iao_charge": 0.38, "W 4f shift, eV": {"HSE06": 0.16, "r²SCAN": 0.14, "PBEsol": 0.12}, "parts_of_PBEsol's_shift_eV": {"initial_state": 0.15, "final_state": -0.03}, "change_eV": {"HSE06": 0.1, "r²SCAN": 0.09, "PBEsol": 0.07}, "parts_of_PBEsol's_change_eV": {"initial_state": 0.09, "final_state": -0.02}}, {"atom": "W17", "which": "bonded to the added H", "place": "3.1 Å into the monolayer WSe₂ from interface 2", "bonds_angstrom": {"H212": 1.687, "Se40": 2.508, "Se18": 2.511, "Se39": 2.516, "Se19": 2.522, "Se8": 2.543}, "iao_charge": 0.26, "W 4f shift, eV": {"HSE06": -0.31, "r²SCAN": -0.29, "PBEsol": -0.29}, "parts_of_PBEsol's_shift_eV": {"initial_state": -0.33, "final_state": 0.04}, "change_eV": {"HSE06": -0.4, "r²SCAN": -0.38, "PBEsol": -0.38}, "parts_of_PBEsol's_change_eV": {"initial_state": -0.43, "final_state": 0.05}}], "near_atoms_angstrom": {"H212": [0.76, -0.45, -0.09], "H211": [-0.82, 0.43, -0.29], "W20": [-0.16, 1.81, -1.33], "W6": [-1.71, -0.86, -1.31], "W17": [1.69, -1.01, -1.39], "Se8": [-0.04, -0.04, -2.98], "Se21": [1.57, 2.74, 0.26], "Se27": [-1.64, -2.79, 0.33], "Se18": [3.26, -0.04, 0.32], "Se10": [-1.73, 2.78, 0.37], "Se39": [1.63, -2.87, 0.3], "Se2": [-3.34, -0.01, 0.39], "Hf94": [0.66, 1.09, 3.65], "O150": [0.15, 2.75, 2.76], "O128": [-1.26, 0.29, 3.75], "W32": [3.26, 1.83, -1.35], "W38": [-0.03, -3.8, -1.34], "W9": [-3.37, 1.86, -1.3], "Se11": [-1.73, 2.81, -2.95], "Se3": [-3.38, -0.05, -2.95], "Se40": [1.64, -2.93, -3.0]}, "PBEsol's initial-state changes of the near atoms' lines, with no hole, eV": {"W20 4f": 0.09, "W6 4f": 0.06, "W17 4f": -0.43, "Se8 3d": -0.02, "Se21 3d": -0.05, "Se27 3d": -0.05, "Se18 3d": -0.04, "Se10 3d": 0.07, "Se39 3d": -0.05, "Se2 3d": 0.05, "Hf94 4f": -0.01, "O150 1s": 0.08, "O128 1s": 0.04, "W32 4f": -0.03, "W38 4f": -0.01, "W9 4f": 0.01, "Se11 3d": 0.16, "Se3 3d": 0.15, "Se40 3d": -0.04}}, {"charge": "−1", "net_spin_moment_mu_B": 1, "hirshfeld_spins_in_dft's_HSE06": {"W17": 0.42, "W20": 0.51, "W32": -0.12}, "Fermi levels at which our DFT code's HSE06 has it lowest of the charges that stayed at the defect, in eV over the valence edge of monolayer WSe₂ where that layer comes nearest, in a gap of 1.75 eV": [1.1, 1.75], "place": "2.0 Å into the monolayer WSe₂ from interface 1", "new_bonds_angstrom": {"W6–H212": 1.69, "W17–H211": 1.86, "W20–H211": 1.88}, "broken_bonds_angstrom": {"Hf54–O148": 3.01, "Hf65–O178": 3.08}, "atoms_with_a_hole": [{"atom": "O150", "which": "4.0 Å from the defect's centre", "place": "0.8 Å into the amorphous HfO₂ from interface 1", "bonds_angstrom": {"Hf94": 1.952, "Hf63": 1.986}, "bond_angles_degrees": [108], "iao_charge": -0.76, "O 1s shift, eV": {"HSE06": -0.7, "r²SCAN": -0.67, "PBEsol": -0.64}, "parts_of_PBEsol's_shift_eV": {"initial_state": -0.45, "final_state": -0.19}, "change_eV": {"HSE06": 0.09, "r²SCAN": 0.09, "PBEsol": 0.07}, "parts_of_PBEsol's_change_eV": {"initial_state": 0.02, "final_state": 0.05}}, {"atom": "W20", "which": "bonded to the added H", "place": "3.1 Å into the monolayer WSe₂ from interface 2", "bonds_angstrom": {"H211": 1.881, "Se8": 2.492, "Se21": 2.506, "Se11": 2.511, "Se22": 2.516, "Se10": 2.531}, "iao_charge": 0.33, "W 4f shift, eV": {"HSE06": -0.59, "r²SCAN": -0.57, "PBEsol": -0.54}, "parts_of_PBEsol's_shift_eV": {"initial_state": -0.54, "final_state": 0.0}, "change_eV": {"HSE06": -0.64, "r²SCAN": -0.62, "PBEsol": -0.59}, "parts_of_PBEsol's_change_eV": {"initial_state": -0.6, "final_state": 0.01}}, {"atom": "W17", "which": "bonded to the added H", "place": "3.1 Å into the monolayer WSe₂ from interface 2", "bonds_angstrom": {"H211": 1.858, "Se19": 2.496, "Se8": 2.504, "Se18": 2.509, "Se40": 2.525, "Se39": 2.534}, "iao_charge": 0.33, "W 4f shift, eV": {"HSE06": -0.54, "r²SCAN": -0.52, "PBEsol": -0.5}, "parts_of_PBEsol's_shift_eV": {"initial_state": -0.5, "final_state": 0.0}, "change_eV": {"HSE06": -0.63, "r²SCAN": -0.61, "PBEsol": -0.58}, "parts_of_PBEsol's_change_eV": {"initial_state": -0.59, "final_state": 0.01}}], "near_atoms_angstrom": {"H211": [0.71, 0.42, -0.39], "H212": [-0.79, -0.47, -0.03], "W17": [1.64, -0.86, -1.36], "W20": [0.01, 1.88, -1.34], "W6": [-1.77, -1.01, -1.29], "Se8": [-0.1, -0.02, -2.95], "Se39": [1.56, -2.77, 0.31], "Se10": [-1.64, 2.74, 0.37], "Se18": [3.23, 0.03, 0.36], "Se21": [1.65, 2.83, 0.3], "Se27": [-1.69, -2.88, 0.39], "Se2": [-3.34, -0.06, 0.41], "Hf94": [0.71, 1.11, 3.69], "O150": [0.2, 2.78, 2.81], "O128": [-1.22, 0.31, 3.8], "W38": [-0.08, -3.8, -1.31], "W9": [-3.36, 1.84, -1.23], "W32": [3.3, 1.9, -1.35], "Se22": [1.63, 2.85, -3.01], "Se19": [3.32, 0.0, -2.99], "Se28": [-1.76, -2.91, -2.92]}, "PBEsol's initial-state changes of the near atoms' lines, with no hole, eV": {"W17 4f": -0.59, "W20 4f": -0.6, "W6 4f": -0.83, "Se8 3d": -0.38, "Se39 3d": -0.38, "Se10 3d": -0.39, "Se18 3d": -0.33, "Se21 3d": -0.35, "Se27 3d": -0.35, "Se2 3d": -0.37, "Hf94 4f": -0.05, "O150 1s": 0.02, "O128 1s": -0.03, "W38 4f": -0.3, "W9 4f": -0.31, "W32 4f": -0.35, "Se22 3d": -0.33, "Se19 3d": -0.31, "Se28 3d": -0.38}}], "agreement_of_the_functionals_on_the_changes": {"margin": 0.1, "all methods": {"on_each_atom's_sign": {"agree": 7, "disagree": 0, "too_close_to_tell": 2}, "on_each_pair's_order": {"agree": 31, "disagree": 0, "too_close_to_tell": 5}}, "r²SCAN against HSE06": {"on_each_atom's_sign": {"agree": 7, "disagree": 0, "too_close_to_tell": 2}, "on_each_pair's_order": {"agree": 31, "disagree": 0, "too_close_to_tell": 5}, "mean_difference": -0.00889, "mean_absolute_difference_as_percent_of_the_mean_size": 3.3, "mean_absolute_difference_in_changes_between_atoms_as_percent_of_their_mean_size": 3.0}, "PBEsol against HSE06": {"on_each_atom's_sign": {"agree": 7, "disagree": 0, "too_close_to_tell": 2}, "on_each_pair's_order": {"agree": 31, "disagree": 0, "too_close_to_tell": 5}, "mean_difference": -0.0411, "mean_absolute_difference_as_percent_of_the_mean_size": 10.1, "mean_absolute_difference_in_changes_between_atoms_as_percent_of_their_mean_size": 9.7}}, "median minutes for one hole on 32 CPUs, with each functional starting from the last one's orbitals": {"PBEsol": 5.5, "r²SCAN": 7.0, "HSE06": 41.7}, "run_times": ["single points of the ground state in VASP, in PBEsol, then r²SCAN, then HSE06, 4 runs (210 to 211 atoms): 2,492 to 10,523 s each on 32 vCPUs (AMD EPYC, Intel Xeon).", "single points with a core hole in VASP, in PBEsol, then r²SCAN, then HSE06, 16 runs (210 to 211 atoms): 2,070 to 6,990 s each on 32 vCPUs (AMD EPYC, Intel Xeon).", "single points with a core hole in VASP, in PBEsol, then r²SCAN, 5 runs (211 atoms): 645 to 1,460 s each on 32 vCPUs (AMD EPYC)."]}